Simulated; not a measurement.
{"formula": "Cs2NiCrS4", "space_group": "Fddd", "property": "magnetic ground state among collinear orders", "method": {"name": "r²SCAN+rVV10", "program": "dft", "known_error": "On insulators without a U in our tests, it told rightly whether a magnet has a net moment or is an antiferromagnet in 124 of 135, missed measured ordered moments by 0.4 μB on average, and gave an order to 9 of 22 that really have none. Its competing phases and elements may have used any of our builds. Put on one zero, their energies agreed within 0.13 meV per atom in nine of ten, but about one magnetic run in fifty ended in another state."}, "notes": ["The moments are spins alone, and a site's is that within a sphere whose radius is about 0.4 of its atom's shortest bond.", "r²SCAN's large moments can open a gap in a chalcogenide or pnictide of Fe, Co or Ni that is really a metal, as FeSe is, though a real gap may also be over twice as wide."], "values": {"magnetic_order": "ferrimagnetic", "kind_of_order_is_decided_in_this_method": true, "net_moment_μB_per_formula_unit": 0.0, "site_moments_μB": {"Ni": 0.31, "Cr": -0.4}}, "structure": {"origin_choice": 2, "cell": {"a": 5.221, "b": 13.986, "c": 23.861}, "sites": [["Cs", "16g", 0.125, 0.125, 0.4469], ["Ni", "8a", 0.125, 0.125, 0.125], ["Cr", "8b", 0.125, 0.125, 0.625], ["S", "32h", 0.1139, 0.2876, 0.9258]], "relaxed_in": "r²SCAN+rVV10", "starting_structure": "a calculated one from the Alexandria database"}, "ground_state": {"method": "r²SCAN+rVV10", "program": "dft", "energy_above_hull_meV_per_atom": 40}, "notes_on_the_results": {"notes": ["Spins are opposed in all of the Cr–Ni pairs at 2.61 Å.", "This is the lowest state found from 20 collinear starts. Some spins of a parallel start turned over by themselves, so there is no relaxed parallel state to compare with."]}}